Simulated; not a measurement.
{"formula": "Sr4Cr3O10", "space_group": "Cmce", "property": "relaxed structure and formation energy", "method": {"name": "r²SCAN+U (U = 1 eV on Cr)", "program": "dft", "known_error": "On oxides and halides with a U in our tests, it missed measured formation enthalpies by 0.03 eV per atom and volumes by 1% on average. Its competing phases and elements may have used any of our builds. Put on one zero, their energies agreed within 0.13 meV per atom in nine of ten, but about one magnetic run in fifty ended in another state."}, "notes": ["The hull is built from a list of measured and predicted phases of these elements, in the same method. Most of those were relaxed by a learned potential and then loosely by DFT, which in a few left the potential's cell as it was.", "The energies of the metals with a U, and of O₂, F₂ and Cl₂, each have a shift that is fitted to measured formation enthalpies.", "A label such as Sr1 counts that element's sites, in the structure's order.", "The formation energy is relative to fcc Sr (ferromagnetic in r²SCAN, unlike the real metal; the moments lower that metal by about 8 meV per Sr atom), Cr's fitted energy and O₂'s fitted energy.", "r²SCAN+U can choose the wrong magnetic order, or give one to a crystal that really has none.", "With a U, an order of the d orbitals can distort a crystal far more than it really does."], "caution": "Some of these results are doubtful; see the notes after them.", "structure": {"cell": {"a": 27.381, "b": 5.444, "c": 5.444}, "sites": [["Sr", "8d", 0.2994, 0, 0], ["Sr", "8d", 0.4323, 0, 0], ["Cr", "4a", 0, 0, 0], ["Cr", "8d", 0.1386, 0, 0], ["O", "8d", 0.0686, 0, 0], ["O", "8d", 0.2076, 0, 0], ["O", "8f", 0, 0.2453, 0.2454], ["O", "16g", 0.1377, 0.2447, 0.7551]], "relaxed_in": "r²SCAN+U (U = 1 eV on Cr)", "before_relaxation": {"source": "a calculated one from the Open Quantum Materials Database", "space_group": "I4/mmm", "cell": {"a": 3.833, "c": 27.905}, "sites": [["Sr", "4e", 0, 0, 0.2972], ["Sr", "4e", 0, 0, 0.4321], ["Cr", "2a", 0, 0, 0], ["Cr", "4e", 0, 0, 0.1402], ["O", "4c", 0, 0.5, 0], ["O", "4e", 0, 0, 0.0665], ["O", "4e", 0, 0, 0.2098], ["O", "8g", 0, 0.5, 0.1369]]}}, "values": {"formation_energy_eV_per_atom": -2.708, "energy_above_hull_meV_per_atom": 13, "band_gap_eV": 0.47, "gap_is_direct": false, "least_direct_gap_eV": 0.5, "density_g_per_cm3": 5.46, "volume_Å3_per_atom": 11.93, "magnetic_order": "antiferromagnetic", "kind_of_order_is_decided_in_this_method": true, "net_moment_μB_per_formula_unit": 0.0, "dimensions_of_bonding": 3, "is_polar": false, "nearest_neighbours_Å": {"Cr–O": 1.88, "Sr–O": 2.51}, "neighbours": {"Sr1": "9 O (1 at 2.51, 4 at 2.58 and 4 at 2.73 Å)", "Sr2": "12 O (4 at 2.67 and 8 at 2.72 Å) [SrO₁₂ cuboctahedron]", "Cr1 and Cr2": "6 O at 1.88 to 1.96 Å [CrO₆ octahedron]", "O1, O3 and O4": "2 Cr at 1.88 to 1.96 Å (178 to 180° apart) and 4 Sr at 2.58 to 2.72 Å", "O2": "1 Cr at 1.89 Å and 5 Sr (1 at 2.51 and 4 at 2.73 Å)"}, "shortest_distances_of_other_pairs_Å": {"Sr–Cr": 3.21, "Sr–Sr": 3.64, "Cr–Cr": 3.8}, "lowest_mixture_of_other_formulas": [{"formula": "Sr2CrO4", "space_group": "Pna2_1", "share_of_atoms": 0.412, "formation_energy_eV_per_atom": -2.801, "structure_is_from": "the Materials Project"}, {"formula": "Sr3Cr2O8", "space_group": "C2", "share_of_atoms": 0.382, "formation_energy_eV_per_atom": -2.668, "structure_is_from": "the Materials Project"}, {"formula": "SrCr2O4", "space_group": "Pmmn", "share_of_atoms": 0.206, "formation_energy_eV_per_atom": -2.66, "structure_is_from": "the Materials Project"}], "energy_above_that_mixture_meV_per_atom": 13}, "notes_on_the_results": {"notes": ["A learned potential took the relaxation's first steps, and DFT finished it. The crystal may be unstable against a distortion of lower symmetry.", "The crystal's structure is within 0.1 Å of space group I4/mmm.", "The starting structure has space group I4/mmm with 17 atoms in the primitive cell.", "Through its 9 O, Sr1 shares faces with 5 Sr and 4 Cr, edges with 4 Sr, and corners with 8 Sr and 1 Cr. Through its 12 O, Sr2 shares faces with 6 Sr and 8 Cr, and corners with 12 Sr. Through its 6 O, Cr1 shares faces with 8 Sr, and corners with 6 Cr (Cr–O–Cr 180°). Through its 6 O, Cr2 shares faces with 8 Sr, and corners with 1 Sr and 5 Cr (Cr–O–Cr 178 to 180°).", "Another structure of this formula, one from the Materials Project in space group I4/mmm, with much the same sites, lies 17 meV per atom above the crystal.", "Occupations of the d shells' natural orbitals, out of 1 for each spin, with U = 1 eV on Cr: Cr1, majority 0.98, 0.94, 0.41 × 2, 0.34 and minority 0.33, 0.30, 0.24, 0.19, 0.18; Cr2, majority 0.98, 0.96, 0.42, 0.39, 0.34 and minority 0.33, 0.30, 0.23, 0.18, 0.17.", "The electrons with a U may settle in several states, and this is the lowest that a search found in this cell. The orbitals with a U have less symmetry than the starting structure, and the atoms were free to follow.", "The band gap is indirect, from the zone-boundary point k = (0.5, 0.5, 0.5) to the zone-boundary point k = (1, 0, 0.5). The least direct gap lies at the zone-boundary point k = (0.5, 0.5, 0.5). Here k is in the reciprocal axes of the conventional cell.", "In our tests on oxides of tetravalent or pentavalent Cr, so narrow a gap in r²SCAN with a U was typically a quarter of HSE06's. So it may be several times too narrow, though the only one that we could set against measurement was too wide.", "The search for the ground state also went on from the structure and moments of another calculation of this crystal, which had ended lower than its usual starts, and whose times aren't counted here."]}, "run_times": {"relaxation_and_ground_state": ["r²SCAN+U single point, 15 runs: from 11 s (17 atoms, 49 k-points, spin-polarised) to 56 s (17 atoms, 120 k-points, spin-polarised, light settings) on 4 vCPUs (AMD EPYC), summing to 7.9 min.", "r²SCAN+U single point, 17 runs (spin-polarised): from 10 s to 74 s (both of those: 17 atoms, 144 k-points, light settings) on 16 vCPUs, summing to 6.5 min.", "r²SCAN+U search for the lowest filling of the orbitals, 2 runs (spin-polarised, light settings): 82 s (34 atoms, 9 k-points) and 5.5 min (17 atoms, 25 k-points) on 4 vCPUs (AMD EPYC).", "r²SCAN+U search for the lowest filling of the orbitals (34 atoms, 9 k-points, spin-polarised, light settings): 10 s on 16 vCPUs (Intel Xeon).", "r²SCAN+U relaxation, 9 runs (spin-polarised): from 19 s (17 atoms, 200 k-points, 4 steps) to 3.6 min (34 atoms, 60 k-points, 7 steps) on 16 vCPUs, summing to 13 min.", "r²SCAN+U single point with band energies, 2 runs (34 atoms, 100 k-points, spin-polarised): 86 s (bands at 41 k-points) and 2.0 min (bands at 127 k-points) on 16 vCPUs (Intel Xeon).", "Together these used 7.2 vCPU-hours."]}}